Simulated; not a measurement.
{"property": "formation energy and charge levels of a defect in a 2D semiconductor or insulator", "host": "monolayer HfSe₂ (1T)", "formula": "HfSe2", "defect": "vanadium (V) on a site of Hf beside an adatom of H", "symbol": "V_Hf–H_ad", "series": ["Atoms on a site of Hf, beside an adatom of H, in monolayer HfSe₂, with what is put in changing", "Monolayers with V on the site of a cation beside H as an adatom, with the host changing"], "method": "Plane-wave PAW DFT in our DFT code, on a free-standing monolayer that repeats only in its plane, with no symmetry and no vibrations. r²SCAN+rVV10 made 112 rough relaxations in a cell of 36 sites at one k-point, from different sites, remade bonds, random moves and net spins, and from the lowest neutral shapes among 120 relaxations in a learned potential. The search had no starts from the learned potential PET-MAD. In 3,051 other cases its starts gave a neutral form over 0.1 eV (4% of a typical gap) below the other first starts' in 1.0%, and such a form of another defect in 2.4%. That test covered only neutral states. r²SCAN+rVV10 relaxed the lowest few at each charge in the main cell of 108 sites at Γ, and HSE06, which has no dispersion here, relaxed the lowest few of those, and each charge's shape at the next. r²SCAN+rVV10 also tried HSE06's lowest. rev-vdW-DF2 relaxed only r²SCAN+rVV10's lowest, or failing that HSE06's. Each of these three functionals has its own lattice, which is held. Forces were brought under 0.025 eV/Å. The charges from −2 to +2 were tried. The screened hybrid is a single point on HSE06's structure. It is r²SCAN with a share of exact exchange that follows the sheet's calculated screening, from 8% at short range to 100% at long range. Spin–orbit coupling is only in the values that name it, which are single points with any moment along the normal. Each listed charge's lowest state in the main cell was tested by our DFT code's search for lower electronic states. A charged cell is corrected to a lone defect by our own form of the dielectric-slab correction (after Komsa and others, Phys. Rev. X 4, 031044), with r²SCAN+rVV10's static polarisabilities and the far atoms' potentials.", "lab_check_and_known_error": "This kind missed its lab check for levels, sites and ionisation energies, and passed it for the type of doping. The levels were measured by tunnelling in Mo and W dichalcogenides on substrates, while these sheets are free, and are themselves uncertain by 0.1 to 0.35 eV. With spin–orbit shifts added, HSE06's one-electron levels missed 21 measured depths by 0.30 eV on average (14% of the gap, against a mark of 10%), mostly by being shallower, and ordered 87% of clearly different pairs rightly. Its charge transition levels missed 12 by 0.29 eV (15%), the screened hybrid's by 0.27 (14%), and both ordered only 55% rightly. HSE06 had the measured type of doping in 24 of 26 cases, and the site, shape or spin in 10 of 14, some of them measured on thicker crystals, and two hosts' ionisation energies missed by 3% on average. Before doubtful measurements were set aside those were 25 of 29, 10 of 15 and, for three hosts, 6%. No formation energy was checked against a measurement. In r²SCAN+rVV10, and mostly in Mo and W dichalcogenides, a cell about twice as large moved formation energies and levels by 0.02 eV on average (under 1% of the mean energy or gap), though a shallow carrier's can move by 0.2. In that functional VASP repeated 49 formation energies to 0.02 eV on average (0.7% of their mean size), and 99 levels to under 0.01 eV (0.3% of the gap). In 59 cases from across this kind, a search with three times the starts found an HSE06 state that was over 0.1 eV lower (4% of a typical gap) at 10 of 195 charges, by up to 0.85 eV, though at none in a Mo or W dichalcogenide.", "definitions": "A defect counts as named while its guests stay near their sites and no other atom leaves its own by most of a bond. Other defects of the same atoms, such as swaps, weren't searched in full. Charge transition levels are thermodynamic, between the lowest shapes and spins found at each charge, and include the weakly screened energy of charging a sheet in vacuum. Of the band gaps, only the screened hybrid's and G₀W₀'s have that energy too, so a level just beyond another method's edge (a negative depth) can be inside a free sheet's gap. The screened hybrid's depths can be a few tenths of an eV too large, as its gap is mostly wider than G₀W₀'s and lacks spin–orbit coupling. A substrate or a dielectric would narrow the gap, and make donors and acceptors shallower. A carrier spreads over the cell if its mean weight on the outer half of the atoms is over 60% of that on all. A charge that is only such a carrier isn't counted, and a method that doesn't hold a charge has no value for its levels. A defect that is positive at mid-gap acts as a donor, and one that is negative as an acceptor, while a neutral one may still be a deep trap. There two charges are given where a level lies within 0.1 eV, and a neutral defect's spread carrier counts as given up. The screening length is 2π times the in-plane polarisability. One-electron levels are Kohn–Sham eigenvalues above that method's valence band, aligned by the far atoms with no charge correction. They're among the ten bands on either side of the last filled one, less those that spread over the cell. Without spin or spin–orbit coupling each holds two electrons. HSE06's solid reservoirs have r²SCAN+rVV10's cells, which are scaled to its own minimum unless they hold layers, chains or molecules. In a limit that is rich in one of the host's elements, the monolayer sets the other's, and no further compound is considered. A method in which the monolayer is unstable against its elements has no such limits. Heights count from the bent sheet, and nearest atoms are in Å from the defect's middle, with z along the normal. Moments are Hirshfeld's. A small v is a vacancy.", "notes": ["HSE06 suits metals poorly, so its formation energies that rest on metallic vanadium are less sure, though the levels don't rest on that. In HSE06, r²SCAN+rVV10 and rev-vdW-DF2 that metal has a cohesion of about 3.5, 4.9 and 5.6 eV an atom.", "In HSE06 the level to the charge +2 lies well inside the valence band, and isn't listed."], "host_values": {"lattice_constants_Å": {"HSE06": [3.771], "r²SCAN+rVV10": [3.755], "rev-vdW-DF2": [3.75]}, "bonds_in_HSE06_Å": {"Hf–Se": [2.68]}, "band_gap_eV": {"HSE06": 1.36, "screened hybrid": 2.06, "r²SCAN+rVV10": 0.95, "rev-vdW-DF2": 0.57, "r²SCAN+rVV10 with spin–orbit coupling": 0.78, "G₀W₀ from r²SCAN, on HSE06's structure": 2.03}, "valence_band_from_the_vacuum_eV": {"HSE06": -6.14, "screened hybrid": -6.49, "r²SCAN+rVV10": -5.9, "rev-vdW-DF2": -5.69, "r²SCAN+rVV10 with spin–orbit coupling": -5.71}, "static_screening_length_in_r²SCAN+rVV10_Å": 133.8, "formation_energy_eV_per_formula_unit": {"HSE06": -4.65, "r²SCAN+rVV10": -4.4, "rev-vdW-DF2": -3.82}}, "formation_energy_when_neutral_eV": {"from non-magnetic bcc V, H₂ gas and hcp Hf": {"HSE06": 2.01, "r²SCAN+rVV10": 2.66, "rev-vdW-DF2": 2.91}, "on the two limits": "They are lower bounds, since a guest's own compounds with the host's elements may form first, which can raise them by several eV.", "Hf-rich, with V from non-magnetic bcc V and H from H₂ gas": {"HSE06": 2.01, "r²SCAN+rVV10": 2.66, "rev-vdW-DF2": 2.91}, "Se-rich, with V from non-magnetic bcc V and H from H₂ gas": {"HSE06": -2.63, "r²SCAN+rVV10": -1.74, "rev-vdW-DF2": -0.92}}, "energy_to_part_it_into_its_two_neutral_defects_eV": {"HSE06": 1.43, "r²SCAN+rVV10": 1.1, "rev-vdW-DF2": 0.71}, "charge_with_the_Fermi_level_at_mid_gap": {"HSE06": "0", "screened hybrid": "0", "r²SCAN+rVV10": "0", "rev-vdW-DF2": "0"}, "charges_stable_within_the_gap": {"HSE06": [0, -1], "screened hybrid": [1, 0, -1]}, "charge_transition_levels": [{"transition": "(+1/0)", "caution": "Some of these results are doubtful; see the notes after them.", "from_the_vacuum_eV": {"HSE06": -6.39, "screened hybrid": -6.29, "r²SCAN+rVV10": -6.05, "rev-vdW-DF2": -5.71, "r²SCAN+rVV10 with spin–orbit coupling": -6.03}, "above_the_valence_band_eV": {"HSE06": -0.25, "screened hybrid": 0.2, "r²SCAN+rVV10": -0.15, "rev-vdW-DF2": -0.02, "r²SCAN+rVV10 with spin–orbit coupling": -0.31}, "below_the_conduction_band_eV": {"HSE06": 1.62, "screened hybrid": 1.85, "r²SCAN+rVV10": 1.1, "rev-vdW-DF2": 0.59, "r²SCAN+rVV10 with spin–orbit coupling": 1.1}, "notes_on_the_results": {"caution": ["At the charge +1 the carrier is lower when spread over the cell in HSE06, where a higher state that holds it is counted."]}}, {"transition": "(0/-1)", "from_the_vacuum_eV": {"HSE06": -5.26, "screened hybrid": -5.33, "r²SCAN+rVV10": -5.27, "rev-vdW-DF2": -5.29, "r²SCAN+rVV10 with spin–orbit coupling": -5.27}, "above_the_valence_band_eV": {"HSE06": 0.87, "screened hybrid": 1.16, "r²SCAN+rVV10": 0.62, "rev-vdW-DF2": 0.4, "r²SCAN+rVV10 with spin–orbit coupling": 0.45}, "below_the_conduction_band_eV": {"HSE06": 0.49, "screened hybrid": 0.89, "r²SCAN+rVV10": 0.33, "rev-vdW-DF2": 0.17, "r²SCAN+rVV10 with spin–orbit coupling": 0.33}}, {"transition": "(-1/-2)", "caution": "Some of these results are doubtful; see the notes after them.", "from_the_vacuum_eV": {"HSE06": -4.19, "screened hybrid": -4.3, "r²SCAN+rVV10": -4.41, "rev-vdW-DF2": -4.72, "r²SCAN+rVV10 with spin–orbit coupling": -4.41}, "above_the_valence_band_eV": {"HSE06": 1.95, "screened hybrid": 2.2, "r²SCAN+rVV10": 1.48, "rev-vdW-DF2": 0.97, "r²SCAN+rVV10 with spin–orbit coupling": 1.31}, "below_the_conduction_band_eV": {"HSE06": -0.59, "screened hybrid": -0.14, "r²SCAN+rVV10": -0.53, "rev-vdW-DF2": -0.4, "r²SCAN+rVV10 with spin–orbit coupling": -0.52}, "notes_on_the_results": {"caution": ["At the charge -2 the carrier is lower when spread over the cell in HSE06, where a higher state that holds it is counted. At the charge -2 the same atoms were 0.2 eV lower as another defect, in r²SCAN+rVV10's rough search, which isn't counted."]}}], "agreement_of_the_methods": "HSE06, r²SCAN+rVV10 and rev-vdW-DF2 agree on the sign of the formation energy from the elements, and span 0.90 eV, or 31% of the largest. HSE06, screened hybrid, r²SCAN+rVV10 and rev-vdW-DF2 agree on its charge at mid-gap. From the vacuum, the 4 functionals' (+1/0) levels span 0.68 eV, or 50% of HSE06's gap. From the vacuum, the 4 functionals' (0/-1) levels span 0.07 eV, or 5% of HSE06's gap. From the vacuum, the 4 functionals' (-1/-2) levels span 0.53 eV, or 39% of HSE06's gap.", "states": [{"charge": 1, "method": "HSE06", "net_spin_μB": 1, "structure": "One V lies 0.31 Å along the normal and 0.47 Å sideways from a site of Hf, with 5 Se at 2.28, 2.49 (×2) and 2.53 (×2) Å and 4 Hf at 3.51 (×2) and 3.77 (×2) Å. From it, that site's other neighbours are 1 Se at 3.45 Å. One H lies 1.19 Å beyond the sheet's outer plane of atoms, leaning from its nearest atom, with 1 Se at 1.47 Å. The V and the H are 4.90 Å apart.", "largest_moments_μB": ["V 1.27", "Se -0.13"], "Bader_charges_e": ["V +1.47", "H -0.03"], "one_electron_levels_in_the_gap_eV": {"HSE06": ["1.14 (×2): up, empty, 44% on V, 35% on Se, 20% on Hf"], "r²SCAN+rVV10 with spin–orbit coupling": ["0.36: empty", "0.44: empty"]}, "charge_correction_eV": 0.45, "nearest_atoms": ["V 0.00 -1.91 -0.28", "H 0.00 1.91 2.79", "Se 0.00 0.88 1.75", "Se 0.00 -3.72 -1.65", "Se 1.70 -0.38 -1.35", "Se -1.70 -0.38 -1.35", "Se 1.70 -2.52 1.44", "Se -1.70 -2.52 1.44", "Se -1.89 4.05 1.58", "Se 1.89 4.05 1.58", "Hf -1.92 1.89 0.03", "Hf 1.92 1.90 0.03", "Hf 1.97 -4.79 0.07", "Hf -1.96 -4.79 0.07", "Hf 3.73 -1.44 0.03", "Hf -3.73 -1.44 0.03", "Se -3.76 0.74 1.59", "Se 3.77 0.74 1.59"], "next_states_found": [{"higher_by_eV": {"HSE06": 0.01}, "net_spin_μB": 1, "structure": "One V lies 0.33 Å along the normal and 0.45 Å sideways from a site of Hf, with 5 Se at 2.28, 2.50 (×2) and 2.53 (×2) Å and 4 Hf at 3.53 (×2) and 3.77 (×2) Å. From it, that site's other neighbours are 1 Se at 3.79 Å. One H lies 1.76 Å along the normal and 1.13 Å sideways from a site of Hf, with 1 Se at 1.47 Å. The V and the H are 2.64 Å apart."}, {"higher_by_eV": {"HSE06": 0.01}, "net_spin_μB": 1, "structure": "One V lies 0.11 Å along the normal and 0.33 Å sideways from a site of Hf, with 6 Se at 2.32, 2.51 (×2), 2.59 (×2) and 2.77 Å and 4 Hf at 3.57 (×2) and 3.74 (×2) Å. One H lies 1.24 Å beyond the sheet's outer plane of atoms, in line with a site of Se along the normal, with 1 Se at 1.47 Å. The V and the H are 3.83 Å apart."}]}, {"charge": 0, "method": "HSE06", "net_spin_μB": 2, "structure": "One V lies 0.07 Å along the normal and 0.15 Å sideways from a site of Hf, with 6 Se at 2.56 (×2) and 2.62 (×4) Å and 4 Hf at 3.59 (×2) and 3.71 (×2) Å. One H lies 1.29 Å beyond the sheet's outer plane of atoms, in line with a site of Se along the normal, with 1 Se at 1.46 Å. The V and the H are 3.67 Å apart.", "largest_moments_μB": ["V 1.92"], "Bader_charges_e": ["V +1.46", "H -0.02"], "one_electron_levels_in_the_gap_eV": {"HSE06": [], "r²SCAN+rVV10 with spin–orbit coupling": ["0.45: empty"]}, "nearest_atoms": ["V 0.00 -1.20 0.04", "H 0.00 1.20 2.81", "Se 0.00 1.06 1.35", "Se 1.77 -0.01 -1.48", "Se -1.77 -0.01 -1.48", "Se 1.85 -2.15 1.54", "Se -1.85 -2.15 1.54", "Se 0.00 -3.25 -1.58", "Hf 1.84 -4.29 -0.03", "Hf -1.85 -4.29 -0.03", "Hf 3.71 -1.06 -0.02", "Hf -3.71 -1.06 -0.02", "Hf 2.02 2.26 -0.14", "Hf -2.02 2.26 -0.14", "Se 1.88 4.36 1.51", "Se -1.89 4.36 1.51", "Se 3.76 1.15 1.52", "Se -3.77 1.15 1.52"], "next_states_found": [{"higher_by_eV": {"HSE06": 0.2}, "net_spin_μB": 2, "structure": "One V lies 0.08 Å along the normal and 0.13 Å sideways from a site of Hf, with 6 Se at 2.56 (×3), 2.58 (×2) and 3.21 Å and 6 Hf at 3.62 (×2), 3.72 (×2) and 3.93 (×2) Å. One H lies 1.83 Å along the normal and 0.99 Å sideways from a site of Hf, with 1 Se at 1.49 Å. The V and the H are 2.22 Å apart."}]}, {"charge": -1, "method": "HSE06", "net_spin_μB": 3, "structure": "One V lies 0.06 Å along the normal and 0.19 Å sideways from a site of Hf, with 6 Se at 2.63, 2.65 (×3) and 2.71 (×2) Å and 4 Hf at 3.51 (×2) and 3.65 (×2) Å. One H lies 1.26 Å beyond the sheet's outer plane of atoms, in line with a site of Se along the normal, with 1 Se at 1.46 Å. The V and the H are 3.78 Å apart.", "largest_moments_μB": ["V 2.58"], "Bader_charges_e": ["V +1.24", "H -0.03"], "one_electron_levels_in_the_gap_eV": {"HSE06": [], "r²SCAN+rVV10 with spin–orbit coupling": ["0.10: filled", "0.14: filled", "0.20: filled"]}, "charge_correction_eV": 0.42, "nearest_atoms": ["V 0.00 -1.31 0.03", "H 0.00 1.31 2.75", "Se 0.00 1.00 1.32", "Se 1.82 -0.06 -1.54", "Se -1.82 -0.06 -1.54", "Se 0.00 -3.37 -1.60", "Se -1.91 -2.24 1.60", "Se 1.91 -2.24 1.60", "Hf 1.83 -4.31 0.01", "Hf -1.82 -4.31 0.01", "Hf 3.65 -1.13 -0.01", "Hf -3.65 -1.13 -0.01", "Hf -2.00 2.16 -0.20", "Hf 2.00 2.16 -0.20", "Se -1.88 4.28 1.47", "Se 1.88 4.29 1.47", "Se -3.74 1.10 1.50", "Se 3.75 1.10 1.50"], "next_states_found": [{"higher_by_eV": {"HSE06": 0.09}, "net_spin_μB": 3, "structure": "One V lies 0.10 Å sideways from a site of Hf, with 1 H at 2.08 Å, 6 Se at 2.63, 2.67 (×4) and 3.07 Å and 6 Hf at 3.59 (×2), 3.67 (×2) and 3.85 (×2) Å. One H lies 1.79 Å along the normal and 0.92 Å sideways from a site of Hf, with 1 Se at 1.51 Å and 1 V at 2.08 Å. The V and the H are 2.08 Å apart."}]}, {"charge": -2, "method": "HSE06", "net_spin_μB": 2, "structure": "One V lies 0.22 Å along the normal from a site of Hf, with 1 H at 1.63 Å, 6 Se at 2.68 (×3) and 2.71 (×3) Å and 6 Hf at 3.66 Å. One H lies 1.85 Å along the normal from a site of Hf, with 1 V at 1.63 Å. The V and the H are 1.63 Å apart.", "largest_moments_μB": ["V 1.97"], "Bader_charges_e": ["V +1.31", "H -0.23"], "one_electron_levels_in_the_gap_eV": {"HSE06": ["0.31: down, filled, 45% on Se, 21% on Hf, 17% on H, 17% on V"], "r²SCAN+rVV10 with spin–orbit coupling": ["0.09 (×2): filled", "0.12: filled"]}, "charge_correction_eV": 1.78, "nearest_atoms": ["V 0.00 0.00 0.29", "H 0.00 0.00 1.92", "Se 1.98 -1.14 1.69", "Se 0.00 2.29 1.69", "Se -1.98 -1.14 1.69", "Se 0.00 -2.08 -1.44", "Se -1.80 1.04 -1.44", "Se 1.80 1.04 -1.44", "Hf -1.83 3.16 0.06", "Hf 1.82 -3.16 0.06", "Hf 1.82 3.16 0.06", "Hf -1.83 -3.16 0.06", "Hf 3.65 0.00 0.06", "Hf -3.66 0.00 0.06"]}], "lowest_neutral_shapes_of_the_search": [{"method": "r²SCAN+rVV10, roughly, in the small cell", "above_the_lowest_eV": 0.0, "net_spin_μB": 2, "structure": "One V lies 0.07 Å along the normal and 0.16 Å sideways from a site of Hf, with 6 Se at 2.54, 2.56, 2.59, 2.62 (×2) and 2.63 Å and 4 Hf at 3.56 (×2) and 3.71 (×2) Å. One H lies 1.31 Å beyond the sheet's outer plane of atoms, in line with a site of Se along the normal, with 1 Se at 1.47 Å. The V and the H are 3.67 Å apart."}, {"method": "r²SCAN+rVV10, roughly, in the small cell", "above_the_lowest_eV": 0.17, "net_spin_μB": 2, "structure": "One V lies 0.11 Å sideways from a site of Hf, with 1 H at 2.09 Å, 6 Se at 2.57 (×3), 2.58 (×2) and 3.09 Å and 6 Hf at 3.62 (×2), 3.71 (×2) and 3.88 (×2) Å. One H lies 1.78 Å along the normal and 0.90 Å sideways from a site of Hf, with 1 Se at 1.51 Å and 1 V at 2.09 Å. The V and the H are 2.08 Å apart."}, {"method": "r²SCAN+rVV10, roughly, in the small cell", "above_the_lowest_eV": 0.91, "net_spin_μB": 0, "structure": "One V lies 0.22 Å along the normal from a site of Hf, with 1 H at 1.57 Å, 6 Se at 2.55 (×3) and 2.62 (×3) Å and 6 Hf at 3.73 Å. One H lies 1.78 Å along the normal from a site of Hf, with 1 V at 1.57 Å. The V and the H are 1.57 Å apart."}, {"method": "r²SCAN+rVV10, roughly, in the small cell", "above_the_lowest_eV": 1.1, "net_spin_μB": 4, "structure": "One V lies 0.08 Å sideways from a site of Hf, with 1 H at 2.00 Å, 6 Se at 2.63, 2.66 (×2), 2.67 (×2) and 2.99 Å and 6 Hf at 3.59 (×2), 3.65, 3.68, 3.78 and 3.84 Å. One H lies 1.74 Å along the normal and 0.89 Å sideways from a site of Hf, with 1 Se at 1.54 Å and 1 V at 2.00 Å. The V and the H are 2.00 Å apart."}], "run_times": ["r²SCAN+rVV10 single point in our DFT code (36 atoms): 17 s on 4 vCPUs (AMD EPYC).", "r²SCAN+rVV10 rough relaxations of the search, up to eight in turn, in our DFT code, 20 runs (37 atoms): 126 to 2,354 s each on 4 vCPUs (AMD EPYC 9755).", "relaxations with a learned potential, and not DFT (37 atoms): 3 s on one shared H100.", "r²SCAN+rVV10 single point in our DFT code, 7 runs (108 to 109 atoms): 94 to 464 s each on 16 vCPUs (AMD EPYC, AMD EPYC 9755, Intel Xeon 6975P-C).", "r²SCAN+rVV10 relaxation in our DFT code, 6 runs (109 atoms): 417 to 930 s each on 16 vCPUs (AMD EPYC 9755, Intel Xeon Platinum 8488C).", "r²SCAN+rVV10 relaxation in our DFT code, in which at least one calculation stopped for want of memory, 6 runs (109 atoms): 524 to 1,194 s each on 16 vCPUs (AMD EPYC 9755).", "r²SCAN+rVV10 relaxation in our DFT code, 6 runs (109 atoms): 20 to 36 s each on one H100.", "HSE06 single point in our DFT code (108 atoms): 19 s on one H100.", "HSE06 relaxation in our DFT code, 18 runs (109 atoms): 19 to 84 s each on one H100.", "HSE06 search for a lower electronic state in our DFT code, 8 runs (109 atoms): 82 to 214 s each on one H100.", "r²SCAN+rVV10 search for a lower electronic state in our DFT code, in which at least one calculation stopped for want of memory, 3 runs (109 atoms): 732 to 936 s each on 16 vCPUs (AMD EPYC 9755).", "r²SCAN+rVV10 search for a lower electronic state in our DFT code, 3 runs (109 atoms): 25 to 52 s each on one H100.", "screened hybrid single point in our DFT code (108 atoms): 45 s on one H200.", "screened hybrid single point with a search for a lower electronic state in our DFT code, 5 runs (109 atoms): 103 to 284 s each on one H100.", "rev-vdW-DF2 single point in our DFT code (108 atoms): 130 s on 16 vCPUs (AMD EPYC).", "rev-vdW-DF2 relaxation with a search for a lower electronic state in our DFT code, 5 runs (109 atoms): 306 to 1,415 s each on 16 vCPUs (AMD EPYC 9755, Intel Xeon Platinum 8488C).", "r²SCAN+rVV10 spin–orbit single point in our DFT code (108 atoms): 25 s on one H200.", "r²SCAN+rVV10 spin–orbit single point with a search for a lower electronic state in our DFT code, 5 runs (109 atoms): 40 to 102 s each on one H100.", "r²SCAN+rVV10 search for a lower electronic state in our DFT code, 5 runs (109 atoms): 947 to 1,636 s each on 16 vCPUs (AMD EPYC 9755, Intel Xeon 6975P-C)."]}